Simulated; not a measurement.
{"formula": "Tl4TeCl2", "space_group": "I-42d", "property": "effective masses", "method": {"name": "r²SCAN+rVV10 without spin–orbit coupling or phonons, as the bare bands' conductivity masses, averaged over each edge's carriers at 300 K", "program": "The DFT code and BoltzTraP2 26.3.1", "known_error": "Without spin–orbit coupling, masses in compounds of Tl, Pb, Bi, Po or At can be far off, and in our tests on two lead chalcogenides were about four times the measured ones or more."}, "notes": ["A carrier's mass is the harmonic mean over directions.", "The distance to the next band is the least at one k-point, among the states within 0.1 eV of the edge.", "Spin–orbit coupling on its heavy atoms can change the masses markedly.", "Spin–orbit coupling splits a degenerate valence top, and can make the holes' density-of-states mass lighter.", "Coordinates of k are in the reciprocal axes of the conventional cell.", "The remaining notes are on the crystal's structure and ground state.", "Without spin–orbit coupling, the gap in r²SCAN+rVV10 of a halide of Tl or Pb is typically about 10% too narrow.", "With spin–orbit coupling a gap in r²SCAN+rVV10 is usually too narrow, so it needn't be nearer the real one than the gap without."], "values": {"electron_mass_mₑ": 0.34, "electron_masses_by_direction_mₑ": {"in the ab plane": 0.32, "along c": 0.38}, "electron_density_of_states_mass_mₑ": 0.83, "effective_density_of_conduction_states_at_300_K_per_cm3": 1.9e+19, "conduction_bottom_at": "near k = (0.36, 0, 0)", "distance_to_the_next_conduction_band_eV": 0.43, "hole_mass_mₑ": 0.73, "hole_masses_by_direction_mₑ": {"in the ab plane": 0.55, "along c": 2.2}, "hole_density_of_states_mass_mₑ": 1.9, "effective_density_of_valence_states_at_300_K_per_cm3": 6.3e+19, "valence_top_at": "near k = (0, 0, 0.13)", "distance_to_the_next_valence_band_eV": 0.0}, "structure": {"cell": {"a": 9.509, "c": 9.775}, "sites": [["Tl", "16e", 0.071, 0.1715, 0.31], ["Te", "4a", 0, 0, 0], ["Cl", "8d", 0.3438, 0.25, 0.125]], "relaxed_in": "r²SCAN+rVV10", "starting_structure": "a calculated one from the Alexandria database"}, "ground_state": {"method": "r²SCAN+rVV10", "program": "dft", "energy_above_hull_meV_per_atom": 26, "magnetic_order": "none"}, "notes_on_the_results": {"notes": ["Two bands meet at the valence top, to within 5 meV."]}, "run_times": {"this_property": ["r²SCAN+rVV10 single point with band energies, 2 runs (14 atoms, 3×3×3 k-mesh): 13 s (bands at 2 k-points) and 25 s (bands at 18 k-points) on 4 vCPUs (Intel Xeon).", "r²SCAN+rVV10 single point with band energies, 5 runs (14 atoms, 3×3×3 k-mesh): from 35 s (bands at 110 k-points) to 60 s (bands at 320 k-points) on 16 vCPUs (Intel Xeon), summing to 3.9 min.", "BoltzTraP2, band interpolation and Boltzmann transport (14 atoms, 5 bands, 581 irreducible k-points): 7 s on 4 vCPUs (AMD EPYC).", "Together these used 65 vCPU-minutes."]}}